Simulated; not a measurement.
{"formula": "CsRb2Au3Sb2", "space_group": "R-3m", "property": "lattice thermal conductivity", "of": {"temperature_K": 300}, "method": {"name": "the phonons' Boltzmann equation with three-phonon, four-phonon and isotope scattering, and wave-like tunnelling between branches, on forces from r²SCAN+rVV10", "program": "The DFT code, phono3py 4.13 and FourPhonon 1.3, with our own scripts for the force constants", "known_error": "In our tests near 300 K, some in PBEsol, crystals that were too anharmonic for this method or had imaginary modes came out at 0.3 to 4 times the measured value."}, "notes": ["The crystal is taken as perfectly ordered, and any mixing of its elements on one kind of site, as in a solid solution, would usually lower the conductivity, and greatly if their masses differ widely.", "Wavevectors q are in the reciprocal axes of the conventional cell.", "The values leave out spin–orbit coupling.", "The remaining notes are on the crystal's structure and ground state.", "The gap in r²SCAN+rVV10 is typically 20 to 30% too narrow, by our tests."], "caution": "Some of these results are doubtful; see the notes after them.", "values": {"conductivity_W_per_m_K": null}, "structure": {"cell": {"a": 6.475, "c": 21.87}, "sites": [["Cs", "3a", 0, 0, 0], ["Rb", "6c", 0, 0, 0.4196], ["Au", "9d", 0.5, 0, 0.5], ["Sb", "6c", 0, 0, 0.2534]], "relaxed_in": "r²SCAN+rVV10", "starting_structure": "a calculated one from the Open Quantum Materials Database"}, "ground_state": {"method": "r²SCAN+rVV10", "program": "dft", "energy_above_hull_meV_per_atom": 0, "magnetic_order": "none"}, "notes_on_the_results": {"notes": ["The conductivity isn't settled, since at 300 K the calculated widths of its phonons are on average 22.1% of their frequencies, counting none as over 100%, and we trust this perturbation theory only up to 8%. Without four-phonon scattering, whose calculated rates are unsure once they are so high, the mean width would be 5.0%. The fitted force constants give no imaginary phonon.", "The solution itself came to 0.18 W/(m K), as a mean over directions. That and the figures below may be far off, and count as no values. In our tests, crystals that were too anharmonic mostly came out at 0.4 to 0.9 times their measured conductivities, but CuI at 4 times. The force constants were fitted to the forces in 108 randomly displaced supercells, with Born charges found by perturbation theory with r²SCAN.", "By direction, the solution came to 0.18 W/(m K) in the plane of a and b, and 0.19 along c.", "The heat capacity is 1.23 MJ/(m³ K). In displacements as large as classical thermal motion's, the cubic forces are 27% of the harmonic ones. The strongest bonds set that figure, which says little of a loosely held atom. Over all the modes, most of which carry little heat, the phonons' widths are on average 22.1% of their frequencies, and would be 5.0% without four-phonon scattering. Four-phonon collisions make 42% of the scattering of those that carry the heat.", "Half of the heat is carried by phonons below 14 cm⁻¹, and nine tenths below 131, in a spectrum that reaches 195 and whose widest gap runs from 99 to 121. Half is carried by free paths of over 6.3 nm, in modes that hold 0.51% of the heat capacity. Half is carried by phonons that are faster than 1.1 km/s, and half by those that live longer than 5.4 ps. These medians follow whichever modes still carry the heat, so more scattering can raise them.", "By frequency, in steps of 20 cm⁻¹ from zero, the shares of the heat are 64, 7, 11, 4, 2, 0, 3, 4 and 3%, with 2% above 180. By branch, counted from the lowest at each wavevector, the first 6 carry 30, 29, 6, 1, 2 and 1%, and the other 18 together 29%.", "These are the 8 modes with the largest shares of the heat on this mesh of 1,521 wavevectors, each with its number of equivalent wavevectors, its frequency, speed and lifetime, and their joint share: branch 1 at q = (1/13, 0, 0), ×6, 5 cm⁻¹, 1.2 km/s, 48 ps, 7.3%; branch 2 at q = (1/13, 0, 0), ×6, 6 cm⁻¹, 1.4 km/s, 31 ps, 6.2%; branch 2 at q = (0, 1/13, 1/3), ×6, 9 cm⁻¹, 1.3 km/s, 26 ps, 4.2%; branch 2 at q = (1/13, 0, 1/3), ×6, 10 cm⁻¹, 1.3 km/s, 18 ps, 3.1%; branch 1 at q = (1/13, 0, 1/3), ×6, 8 cm⁻¹, 1.2 km/s, 20 ps, 2.7%; branch 3 at q = (1/13, 0, 0), ×6, 10 cm⁻¹, 2.1 km/s, 5.1 ps, 2.4%; branch 1 at q = (1/13, 1/13, 1/3), ×12, 11 cm⁻¹, 1.2 km/s, 9.3 ps, 2.3%; branch 2 at q = (1/13, 1/13, 0), ×6, 11 cm⁻¹, 1.3 km/s, 15 ps, 2.2%. The modes nearest Γ also stand for the longer waves that the mesh misses, so their shares, and those of the lowest frequencies, depend on the mesh. The four-phonon rates are sampled at random, so the lifetime and share of a mode that is scattered mostly that way can be far off.", "It would be 116% higher without four-phonon scattering, the same with one isotope of each element, and the same by relaxation times. The rise without four-phonon scattering is more than those collisions' share suggests, partly since it rests on modes with little other scattering, which are sampled coarsely. Tunnelling between modes gives 45% of it, or 0.08 W/(m K), which is left out of the shares of the heat above. Our own correction for the longest sound waves, which phono3py's mesh samples poorly, gives 7% of the conductivity. In grains of 100 nm, whose walls scatter every phonon, it is 0.17 W/(m K), or 94% as much. That includes 0.08 W/(m K) of tunnelling, which was calculated again with the walls' scattering added to the modes' widths. Of the heat in those grains, tunnelling aside, half is carried below 16 cm⁻¹ and nine tenths below 139, and the lowest three branches carry 61%. With tunnelling, the conductivity within such a grain is 0.17 W/(m K) along a, 0.17 along b and 0.17 along c. Tunnelling isn't calculated again for the mean values without four-phonon scattering and with one isotope of each element, but is held at 0.08 W/(m K).", "By the fitted force constants, the lowest optical mode at Γ is 28 cm⁻¹, with 73% of its kinetic energy on Au and 20% on Sb; and the lowest mode of the waves that double the cell, at q = (0, 1/2, 1), is 19 cm⁻¹, moving the atoms mostly perpendicular to c, with 72% of its kinetic energy on Au and 20% on Sb. Under 40 cm⁻¹ the fit can be off by tens of cm⁻¹, and can hide a weak instability. A mode can be low because its atoms are heavy, so these shares needn't show which atom is held most loosely.", "At 300 K its phonons are strongly damped. Heat then also shifts their frequencies, which is left out, and can change the value by a third or more.", "A separate calculation of its harmonic spectrum, by frozen waves, found no imaginary mode at its own wavevectors."]}, "run_times": {"this_property": ["Drawing of randomly displaced supercells: 1 s on 4 vCPUs (AMD EPYC).", "r²SCAN+rVV10 single point, 98 runs: from 7 s (40 atoms, 4 k-points) to 45 s (32 atoms, 2×2×2 k-mesh) on 16 vCPUs, summing to 29 min.", "r²SCAN+rVV10 single point, 14 runs (24 atoms): from 15 s (6 k-points) to 28 s (2×2×2 k-mesh) on 4 vCPUs (Intel Xeon), summing to 5.1 min.", "r²SCAN DFPT permittivity and Born charges with their ground state (8 atoms, 108 k-points, 256-point k-mesh for the density and further k-points of its own for the field's response): 1.8 min on 16 vCPUs (Intel Xeon).", "phono3py and FourPhonon, phonon Boltzmann transport with three-phonon scattering and randomly sampled four-phonon processes, after a fit of force constants to given forces (8 atoms, 1,521 three-phonon q-points): 3.0 min on 16 vCPUs (AMD EPYC).", "Together these used 9.2 vCPU-hours."]}}